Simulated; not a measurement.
{"material": "amorphous Sn₇₁Zr₂₉ oxide", "family": "amorphous oxide semiconductors", "design": {"base": "Sn", "second": "Zr", "second_percent": 29, "third": null, "third_percent": 0, "fourth": null, "fourth_percent": 0}, "nominal_atomic_percent": {"O": 66.67, "Sn": 23.67, "Zr": 9.67}, "method": "One cell of this glass, which learned potentials quenched from the melt and DFT then relaxed. One cell's values scatter about the glass's. Springs kept the hot anions from pairing. So fast a quench leaves more disorder than a real glass has, and the composition may really crystallise or unmix. VASP then calculated the cells in r²SCAN+rVV10 at one k-point, without spin. A cell counts as relaxed if no force is over 0.15 eV/Å. A learned potential proposes how the ions follow a strain or a field, and directions in which it slides are pinned. That can leave one cell's modulus a fifth too high. The moduli are Voigt's averages, an upper bound. Neighbours are counted within 1.32 times the cation's usual distance to its three nearest anions, and their means are over the cations. The mean bond length averages each kind of bond's median. The formation energy is from the elements' crystals and molecules, whose runs had their own cutoff and k-meshes, with no correction. The electrons' responses are plain r²SCAN's. ε∞ is from our DFT code, by perturbation theory on a 3×3×3 mesh, with the cells as VASP had relaxed them. The ions' part of κ is VASP's, with Born charges from a finite field at one k-point. The spectrum is VASP's, of independent electrons on a 3×3×3 mesh, with the empty bands raised by HSE06's shift. Tauc's line is fitted where α is 30,000 to 200,000 per cm, and no gap is given where it ends well below the cells' lowest transitions. The index is at 633 nm, from our DFT code's ε∞, with that spectrum's dispersion.", "check_against_measurements": {"summary": "Against measurements on dense films and bulk glasses of oxides and oxynitrides, this method's mean error, and its root-mean-square error in a change, were: density 1% low and 5% (45 cases); Young's modulus 18% low and 21% (29 cases); index 1% high and 3% (34 cases); dielectric constant κ 3% low and 37% (76 cases); Tauc gap 13% low and 23% (31 cases, and 1 with no value). Over amorphous materials of all sorts, they were 1% high and 2% for 50 bond lengths, and 1% high and 13% for 53 coordination numbers. No formation energy or thermal conductivity was compared. Those cases had ε∞ from VASP's finite field at one k-point, so the index and κ with our DFT code's ε∞ haven't been compared with measurements.", "properties": {"density": {"bar": "met", "least_change_taken_as_resolved": "12%"}, "Young's modulus": {"bar": "missed, with an error in a change of 21% (23% among films), against a bar of 11% and 64% for predicting no change", "least_change_taken_as_resolved": "26%"}, "refractive index": {"bar": "missed, with an error in a change of 4.1% among films, against a bar of 3.5% and 19% for predicting no change", "least_change_taken_as_resolved": "7%"}, "dielectric constant κ": {"bar": "missed, with an error in a change of 37% (45% among films), against a bar of 15% and 90% for predicting no change", "least_change_taken_as_resolved": "57%"}, "mean bond length": {"bar": "missed, with an error in a change of 2.7% among films, against a bar of 2% and 22% for predicting no change", "least_change_taken_as_resolved": "4%"}, "mean coordination number": {"bar": "missed, with an error in a change of 13% (15% among films), against a bar of 10% and 69% for predicting no change", "least_change_taken_as_resolved": "17%"}}}, "atoms_in_the_cell": {"O": 68, "Sn": 24, "Zr": 10}, "density_g_per_cm3": 6.411, "youngs_modulus_gpa": 132.249, "mean_coordination": 6.206, "mean_bond_length_angstrom": 2.097, "formation_energy_ev_per_atom": -2.303, "static_dielectric_constant": 16.864, "refractive_index": 2.156, "tauc_gap_ev": 3.105, "bulk_modulus_gpa": 121.319, "shear_modulus_gpa": 50.158, "electronic_dielectric_constant": 4.472, "hse06_gap_between_levels_at_gamma_ev": 2.929, "failures": [], "structure_from_the_learned_potential": {"cubic_cell_side_angstrom": 10.793, "positions_angstrom": {"O": [[10.631, 7.803, 1.686], [5.104, 1.518, 7.345], [1.786, 6.195, 3.642], [8.202, 9.554, 1.265], [5.825, 6.03, 4.721], [0.891, 1.006, 4.034], [2.15, 9.873, 2.933], [10.72, 10.627, 1.503], [2.224, 1.47, 8.735], [2.537, 6.118, 8.64], [10.506, 0.377, 9.528], [0.791, 4.434, 6.321], [5.956, 3.275, 9.176], [8.818, 7.958, 5.409], [9.553, 3.284, 5.249], [5.575, 2.642, 4.563], [5.941, 5.576, 1.45], [4.47, 2.112, 0.305], [2.509, 8.469, 5.614], [8.844, 2.639, 8.857], [4.379, 8.075, 7.932], [7.491, 3.796, 7.017], [2.483, 0.321, 6.233], [9.873, 8.564, 10.142], [0.843, 2.504, 0.986], [9.741, 6.057, 3.773], [4.811, 10.559, 1.667], [2.437, 6.187, 6.164], [4.692, 4.872, 6.831], [0.118, 2.014, 7.002], [3.252, 3.752, 9.082], [3.678, 7.773, 2.948], [4.502, 10.396, 9.407], [3.9, 4.859, 3.577], [2.349, 0.076, 0.334], [7.007, 8.302, 3.528], [0.743, 3.741, 3.501], [7.078, 6.868, 7.39], [10.772, 10.258, 6.254], [8.307, 6.253, 9.811], [4.952, 8.338, 5.059], [8.585, 1.241, 0.346], [5.941, 3.197, 1.914], [9.38, 4.228, 1.038], [6.963, 8.645, 9.726], [6.928, 0.858, 3.113], [8.234, 6.943, 1.564], [9.529, 5.745, 6.932], [5.581, 5.772, 9.764], [0.998, 5.431, 1.119], [2.787, 2.941, 5.708], [9.219, 2.124, 3.1], [3.036, 2.299, 2.674], [5.265, 8.233, 1.012], [0.389, 7.604, 7.106], [0.089, 6.362, 9.553], [7.69, 4.157, 3.814], [8.936, 9.311, 7.965], [1.659, 9.419, 8.731], [4.486, 0.228, 4.098], [2.211, 8.268, 0.498], [6.753, 9.498, 6.409], [7.963, 1.139, 6.205], [0.28, 3.768, 9.262], [0.323, 8.299, 4.153], [9.069, 10.12, 3.961], [7.021, 0.255, 8.845], [3.305, 4.716, 0.699]], "Sn": [[1.566, 0.957, 2.056], [0.738, 9.625, 10.616], [5.87, 4.684, 3.275], [2.299, 4.394, 2.43], [10.061, 2.507, 10.537], [6.802, 7.6, 5.514], [1.655, 7.881, 2.504], [6.259, 5.134, 7.981], [4.118, 1.451, 5.601], [9.574, 4.154, 3.072], [5.165, 4.09, 0.18], [1.431, 9.957, 4.851], [6.707, 7.043, 0.214], [5.838, 9.372, 8.216], [3.878, 9.478, 0.259], [8.76, 0.404, 2.218], [7.108, 2.017, 7.956], [4.988, 1.558, 2.485], [2.4, 7.875, 7.587], [0.946, 0.365, 7.807], [1.746, 4.987, 10.071], [8.777, 9.972, 6.043], [7.671, 2.249, 4.534], [0.781, 2.623, 5.204]], "Zr": [[2.835, 4.465, 7.215], [9.09, 8.101, 3.129], [4.015, 1.713, 9.224], [9.422, 7.31, 8.304], [3.734, 6.72, 4.707], [9.759, 3.797, 7.354], [8.5, 10.131, 10.044], [5.214, 9.132, 3.162], [9.865, 6.252, 0.483], [0.261, 6.421, 5.471]]}}, "structure_relaxed_by_dft": {"cubic_cell_side_angstrom": 10.79, "positions_angstrom": {"O": [[10.639, 7.813, 1.677], [5.108, 1.508, 7.34], [1.791, 6.187, 3.666], [8.216, 9.547, 1.278], [5.829, 6.026, 4.706], [0.899, 1.007, 4.035], [2.169, 9.861, 2.929], [10.721, 10.631, 1.515], [2.218, 1.494, 8.711], [2.536, 6.118, 8.649], [10.5, 0.382, 9.53], [0.79, 4.436, 6.313], [5.956, 3.27, 9.171], [8.825, 7.953, 5.397], [9.54, 3.288, 5.257], [5.583, 2.653, 4.579], [5.926, 5.572, 1.44], [4.443, 2.12, 0.304], [2.497, 8.46, 5.624], [8.834, 2.664, 8.862], [4.373, 8.079, 7.944], [7.483, 3.793, 7.0], [2.495, 0.313, 6.226], [9.866, 8.55, 10.134], [0.848, 2.506, 0.99], [9.743, 6.053, 3.761], [4.83, 10.554, 1.646], [2.43, 6.184, 6.187], [4.682, 4.881, 6.806], [0.111, 2.008, 6.998], [3.274, 3.765, 9.095], [3.676, 7.749, 2.96], [4.505, 10.396, 9.4], [3.897, 4.846, 3.583], [2.346, 0.074, 0.332], [7.002, 8.311, 3.518], [0.74, 3.736, 3.503], [7.072, 6.868, 7.381], [10.774, 10.256, 6.25], [8.294, 6.246, 9.803], [4.946, 8.325, 5.067], [8.584, 1.24, 0.352], [5.937, 3.193, 1.894], [9.38, 4.221, 1.023], [6.956, 8.643, 9.725], [6.933, 0.882, 3.118], [8.229, 6.933, 1.559], [9.521, 5.745, 6.924], [5.567, 5.777, 9.747], [0.994, 5.435, 1.139], [2.786, 2.934, 5.711], [9.233, 2.128, 3.109], [3.044, 2.292, 2.68], [5.25, 8.225, 1.007], [0.383, 7.607, 7.119], [0.08, 6.34, 9.549], [7.689, 4.164, 3.789], [8.939, 9.313, 7.96], [1.66, 9.419, 8.739], [4.497, 0.221, 4.088], [2.216, 8.256, 0.494], [6.755, 9.492, 6.406], [7.96, 1.138, 6.209], [0.299, 3.751, 9.257], [0.324, 8.3, 4.148], [9.068, 10.122, 3.965], [7.025, 0.256, 8.847], [3.297, 4.725, 0.712]], "Sn": [[1.574, 0.956, 2.057], [0.726, 9.611, 10.627], [5.865, 4.675, 3.263], [2.296, 4.389, 2.441], [10.061, 2.504, 10.535], [6.805, 7.596, 5.503], [1.663, 7.865, 2.504], [6.248, 5.133, 7.965], [4.123, 1.451, 5.592], [9.574, 4.152, 3.056], [5.138, 4.095, 0.16], [1.437, 9.955, 4.848], [6.694, 7.033, 0.213], [5.841, 9.372, 8.208], [3.871, 9.477, 0.251], [8.754, 0.414, 2.229], [7.104, 2.019, 7.96], [4.996, 1.554, 2.474], [2.394, 7.873, 7.599], [0.943, 0.363, 7.809], [1.742, 4.984, 10.077], [8.78, 9.974, 6.039], [7.675, 2.266, 4.547], [0.777, 2.623, 5.205]], "Zr": [[2.825, 4.457, 7.222], [9.081, 8.107, 3.116], [4.012, 1.704, 9.219], [9.409, 7.304, 8.295], [3.736, 6.699, 4.729], [9.754, 3.799, 7.348], [8.492, 10.126, 10.049], [5.195, 9.121, 3.155], [9.863, 6.25, 0.482], [0.254, 6.438, 5.466]]}}, "run_times": ["r²SCAN response to a field in our DFT code, 4 runs (99 to 102 atoms): 29 to 43 s each on one H100."]}